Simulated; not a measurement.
{"formula": "BaCe(AsO4)2", "space_group": "P-3", "property": "spin–orbit splittings at the band edges", "method": {"name": "r²SCAN with spin–orbit coupling", "program": "dft", "known_error": "In our tests on 11 semiconductors with no atom heavier than tellurium, r²SCAN's split-off energies were typically 5% under the measured ones (in Carrier and Wei, arXiv:cond-mat/0403409), while its gaps are usually too narrow, and its spin splittings have had only one test against measurement (Sakano et al., arXiv:1205.3005)."}, "notes": ["The bands, and so the gap, were made self-consistent with spin–orbit coupling, with no atom moved.", "The crystal has an inversion, which with time reversal keeps every level twofold, so no band's spins are split.", "The remaining notes are on the crystal's structure and ground state.", "The gap in r²SCAN is typically 20 to 30% too narrow, by our tests."], "caution": "Some of these results are doubtful; see the notes after them.", "structure": {"cell": {"a": 5.458, "c": 7.854}, "sites": [["Ba", "1a", 0, 0, 0], ["Ce", "1b", 0, 0, 0.5], ["As", "2d", "1/3", "2/3", 0.2355], ["O", "2d", "1/3", "2/3", 0.0249], ["O", "6g", 0.0938, 0.3429, 0.3122]], "relaxed_in": "r²SCAN", "starting_structure": "a calculated one from the Alexandria database"}, "values": {"r²SCAN_gap_without_the_coupling_eV": 1.81, "r²SCAN_gap_with_the_coupling_eV": 1.7, "valence_top_at": "Γ", "conduction_bottom_at": "L", "valence_spin_splitting_meV": 0, "valence_spin_splitting_coefficient_α_eV_Å": 0, "conduction_spin_splitting_meV": 0, "conduction_spin_splitting_coefficient_α_eV_Å": 0}, "ground_state": {"method": "r²SCAN", "program": "dft", "energy_above_hull_meV_per_atom": 35, "magnetic_order": "none"}, "notes_on_the_results": {"notes": ["Without the coupling, the conduction edge at L has three levels within 216 meV. With it, the second pair of levels there lies 231 meV higher than the first, and the third 305 meV higher. The closest fit to one threefold level has a split-off energy of 197 meV. That doesn't count as a value, since they may be unrelated f levels of Ce.", "Without the coupling, the valence edge isn't a threefold level that lies clear of the other bands, so it gets no split-off energy."]}, "run_times": {"this_property": ["r²SCAN+SOC single point with band energies (12 atoms, 48 k-points, with a search for the band edges over many further k-points): 21 s on 16 vCPUs (Intel Xeon)."]}}